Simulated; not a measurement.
{"title": "Selective deposition: Hf(NMe₂)₄ [tetrakis(dimethylamido)hafnium] on a layer of the inhibitor SiMe₂(C₂H₄CF₃)(NMe₂) [(dimethylamino)dimethyl(3,3,3-trifluoropropyl)silane] on bare W(110)", "layer": {"each_molecule_binds_by": "SiMe₂(C₂H₄CF₃)(NMe₂) → SiC₆H₁₃NF₃* + CH₃*", "molecules_in_the_full_cell": 2, "molecules_per_nm2": 1.3, "note": "The layer is taken as given here, whether or not it would form and last at a process's temperature."}, "notation": "A star marks what is bound to the surface, and an inhibitor's group is written as its formula in square brackets.", "series": [{"series": "Selective deposition: Hf(NMe₂)₄ [tetrakis(dimethylamido)hafnium] on a layer of SiMe₂(C₂H₄CF₃)(NMe₂) [(dimethylamino)dimethyl(3,3,3-trifluoropropyl)silane] on each surface", "what_changes": "the surface"}, {"series": "Selective deposition: each precursor on a layer of SiMe₂(C₂H₄CF₃)(NMe₂) [(dimethylamino)dimethyl(3,3,3-trifluoropropyl)silane] on bare W(110)", "what_changes": "the precursor"}, {"series": "Selective deposition: Hf(NMe₂)₄ [tetrakis(dimethylamido)hafnium] on a layer of each inhibitor on bare W(110)", "what_changes": "the inhibitor"}], "method": {"slab": "The slab was cut from the bulk crystal, with 4 atomic layers. The lowest 2 are held at the bulk's places. Its pattern was then repeated in a wider cell. Learned potentials proposed the layer's packing. For this record DFT relaxed all but the 42 held atoms of the slab's 140 (W₈₄Si₂C₁₄H₃₂N₂F₆), in a periodic cell of 12.94 by 12.94 Å at 118° (1.48 nm²) that is 30 Å high. Those atoms and that height are the full layer's.", "dft": "Plane-wave PAW DFT, with a cutoff of 570 eV (around which the plane waves fade out), a 2×2 mesh of k-points shifted from Γ by 0.5 and 0.5 of a step, Gaussian smearing of 0.2 eV and a dipole correction. Each gas is one molecule in a box, at the same cutoff. Structures were converged on r²SCAN+rVV10's own forces, to 0.05 eV/Å, or at worst 0.1, unless a doubt says otherwise, by our optimiser, in which a learned potential only chooses the next point. Each energy is then a single point with a search for lower electronic states, magnetic ones included. The values in optB88-vdW and rev-vdW-DF2 are such single points on r²SCAN+rVV10's structures, and not those methods' own minima or saddles.", "search": "The structures were proposed by the potential PET-MAD (PET-MAD-S 1.6, learned from r²SCAN without spin), with D3(BJ) added. For binding, the whole precursor was dropped on the layer from up to 32 starts, and the lowest were briefly annealed with the layer. A reaction's own start counts as bound too, unless the potential's way in to it has a hump that would hinder it. A lower start behind such a hump is noted, or listed as a reaction if it binds by over 1.8 eV. Each search's energies count from the lowest, in DFT, of a few forms of the layer alone, among them any lower one that it had itself made. These reactions were searched, unless a note says otherwise: the sort that is fastest on the clean face and up to two others, at the roomiest places that the layer leaves, and the likeliest of a few sorts of attack on the inhibitor. For each, the precursor was lowered into the layer from up to 32 starts, held with its bonds half made, and annealed. The lowest structures were climbed to saddles, or scanned along those bonds. Where the top was low, the precursor was also drawn back out by stages, to look for a higher point on its way in. DFT then converged the best path's top and its products, but didn't follow the path between them. A saddle has a negative curvature in DFT along the reacting bonds, and may have soft unstable motions besides. Where none was reached, the top is a structure that springs held, without the springs' energy, which can lie above or below the true saddle. Where the way in has a top too, the values are for the one whose free energy at 500 K is estimated to be higher, and each rate takes whichever is higher by its own method and temperature. A second learned potential also annealed some of the best structures, and its structure is used where DFT found that clearly lower. A lower pose or path, or another reaction altogether, may exist.", "states": "All of these are r²SCAN+rVV10's, unless a key names another method. An atom's number is its place in the cell, and a bonded neighbour is any atom within about 1.3 times the sum of the covalent radii, which at a saddle can be a mere contact. Energies count from the surface before the step, with any arriving gas far away. The dipole is the whole cell's, and is positive where its positive end is on top. The room above a site is the mean distance to the inhibitors' nearest heavy atom from points 1.5, 3 and 4.5 Å above it, each counted up to 6 Å. Positions are those of the precursor and the atoms that hold it, with the vacuum along +z.", "rates": "Rates are by transition-state theory, from each named method's energies on r²SCAN+rVV10's structures, with a value for each temperature. The spread is the range of the methods' logarithms. rev-vdW-DF2 and optB88-vdW are close kin, so their agreement shows little. Gases are ideal, with their translation, rigid rotation, symmetry number and spin. Estimated vibrations come from a rule of ours, which turns a gas's rigid motions into soft vibrations and is fitted to calculated ones, so their prefactors are only typical ones. On 919 calculated states, most of them outside that fit, it misses the free energy's thermal part by 12% on average (about 13-fold in a rate at 280 °C), and by far more with bulky ligands, so it's shifted to match a like calculated state where there is one. For a bulky precursor that is bonded or reacting on an insulator's layer, that shift instead comes from fits of ours to how tightly its structure is held, made on about 4,000 calculated states. With each face left out in turn, they miss those states' thermal part by 5% on average (about threefold in a rate at 250 °C). They're less sure in the most crowded states, and at a top that is no saddle. On a conductor's layer the same fits are used, and are less sure, since they were made on insulators. They're corrected there by half of their mean miss on the clean face, for that precursor or else for others. Every site is taken to cover 0.2 nm², to match the calculated one, to ignore its neighbours and to trap each molecule that strikes it while it's empty. Desorption follows from that by detailed balance. “At once” marks a constant over kT/h, about 10¹³ s⁻¹, where this theory fails and no spread is given. A reaction's rate is how fast an unreacted site is converted for good, if that were its only reaction. A product can fall back until its by-product leaves, or until a further step uses it up, which is assumed to take a second. Only the time that a site spends unreacted is counted, so a rate can exceed that step's. An H atom that splits off an arriving molecule on a metal is assumed not to return. The rate includes the wait for a molecule, so it can't exceed the collisions, and methods that all reach that limit may still differ on the barrier. Tunnelling, other conformers and a weakly bound molecule's free gliding are left out, so the spread isn't the whole error. These are single steps on an ideal face, and not rates of growth."}, "known_errors": ["This method's transition states missed our check against measurements: r²SCAN+rVV10 put 18 of 19, mostly of small molecules on silicon and metals, lower against the gas than experiments do, and was off by 0.38 eV on average (76% of their mean size, or 3.7 decades in a rate at 250 °C), and rev-vdW-DF2 by 0.30 eV (59%). A second check judged r²SCAN+rVV10's mean errors by pass marks that we fixed beforehand. Its measurements are mostly of small molecules, and its desorptions mostly of weakly bound ones, near 200 K. The 55 free-energy barriers to desorption from metals were 22% off, mostly too high, which passes, but is no better than guessing one value for all (rev-vdW-DF2 was 30% off, mostly too low, and misses). Without Au and Ag r²SCAN+rVV10's error is 32%, which would miss. The 31 on bare oxides and graphite were 18% off, which passes (rev-vdW-DF2 was 29% off, and misses). The 20 prefactors of desorption were 1.5 decades off, mostly too high, which only just passes, but is no better than guessing one value for all. The 16 free-energy barriers to a first reaction on metals were 26% off, mostly too low, which misses (rev-vdW-DF2 was 26% off, mostly too low, and misses). The 14 free-energy barriers to a layer's decomposition on metals were 51% off, mostly too high, which misses, and is no better than guessing one value for all (rev-vdW-DF2 was 50% off, and misses). The worst was four times too high, in a perfect layer that left its fragments no free site, and 3 more layers gave no value. The 10 chances that a precursor reacts at a collision were 4.2 decades off, too high in 8, which misses, and is no better than guessing one value for all (rev-vdW-DF2 was 4.0 decades off, too high in 8, and misses). About half of those references are our estimates from the dose that saturates a face, whereas the calculation is for its best site. The 12 chances that H₂ or CH₄ reacts at a collision with a metal were 1.6 decades off, too high in 12, which passes (rev-vdW-DF2 was 1.0 decades off, too high in 10, and passes). The 43 full layers' densities were 27% off, which misses. On metals the outcome was right for 42 of 43 molecules that react on heating, and 18 of 27 that leave whole, which misses. Another 5 of its slowest cases hadn't ended. No rate was checked for a precursor of Mo, Ru or Hf, on a native oxide, or for any precursor on a layer.", "The layer is one packing in a small periodic cell, on an ideal slab, and a missing molecule repeats in every cell. A real layer has a range of gaps, and boundaries and dirt, and can spread aside to make room. A co-reactant can also change it, as by hydrolysing a silane's remaining ligands. So these numbers don't say whether a real film grows. No barrier in a layer has been checked against a measurement.", "Forty cases on layers were searched again, from another seed and with twice the effort. In r²SCAN+rVV10, 76 bound states moved by 0.06 eV on average (5% of the binding), and three were lower by 0.2 to 0.9 eV. 126 reactions' tops moved by 0.15 eV (13% of their mean distance from the gas's level): 12 were lower by 0.2 to 1.3 eV, and 14 higher by 0.2 to 1.0. So the fastest rate at 250 °C moved over a hundredfold on 17 of 75 faces. Both searches share their potentials and their rules for sites, and can miss the same path.", "Outside the rates, energies are electronic ones, extrapolated to no smearing, with no zero-point, thermal or entropy terms and no spin–orbit coupling. They hold for this slab and coverage, and the slab's size wasn't varied for this case.", "These are calculated steps on ideal slabs, and no forecast of whether or where a film grows, even where the methods agree. A rule that we built on such steps called 22 of 50 published cases of selective deposition rightly (44%), where always saying “no selectivity” gets 25."], "on_the_full_layer": {"the_layer_alone": {"room_above_the_roomiest_site_Å": 2.6, "work_function_eV": 3.99, "dipole_e_Å": 0.86}, "binding": {"doubts": ["Some of these results are doubtful; see the notes after them."], "value": {"quantity": "adsorption energy of the whole precursor, which is negative where it binds", "eV": {"r²SCAN+rVV10": -1.13, "optB88-vdW": -1.38, "rev-vdW-DF2": -0.96}, "agreement": "The slab's 3 methods with dispersion agree on the sign, and span 0.42 eV, or 37% of r²SCAN+rVV10's value."}, "held_by": "no bond or hydrogen bond, going by distances", "shortest_distances_Å": {"its H to an inhibitor's H": 1.99}, "height_of_its_Hf_above_the_undisturbed_layer's_highest_heavy_atom_Å": -1.7, "bader_charge_of_the_bound_molecule_e": 0.0, "notes_on_the_results": {"doubts": ["The search moved inhibitors by up to 1.7 Å across the face, and the energies include that. No barrier to those moves was calculated, so the layer may block more than this shows."]}}, "reactions": [{"sort": "scission of one of its C–H bonds", "equation": "Hf(NMe₂)₄ → C₈H₂₃HfN₄* + H*, by C–H scission", "outcome": "DFT converged a saddle.", "doubts": ["Some of these results are doubtful; see the notes after them."], "values": [{"quantity": "energy of the saddle, from the layer and the gas apart", "eV": {"r²SCAN+rVV10": -0.54, "optB88-vdW": -0.7, "rev-vdW-DF2": -0.34}, "agreement": "The slab's 3 methods with dispersion agree on the sign, and span 0.36 eV, or 67% of r²SCAN+rVV10's value."}, {"quantity": "barrier, from the bound precursor to the saddle", "eV": {"r²SCAN+rVV10": 0.59, "optB88-vdW": 0.69, "rev-vdW-DF2": 0.62}, "agreement": "The slab's 3 methods with dispersion span 0.10 eV, or 17% of r²SCAN+rVV10's value."}, {"quantity": "that top less the same reaction's on the clean face, each from its own reactants apart, in its own cell and at its own best site, which needn't be the same one", "eV": {"r²SCAN+rVV10": 3.08, "optB88-vdW": 2.23, "rev-vdW-DF2": 2.7}, "agreement": "The slab's 3 methods with dispersion agree on the sign, and span 0.85 eV, or 28% of r²SCAN+rVV10's value."}, {"quantity": "reaction energy with all the products on the surface, from the layer and the gas apart", "eV": {"r²SCAN+rVV10": -1.25, "optB88-vdW": -0.95, "rev-vdW-DF2": -0.83}, "agreement": "The slab's 3 methods with dispersion agree on the sign, and span 0.42 eV, or 34% of r²SCAN+rVV10's value."}], "states": [{"state": "the reaction's top", "energy_eV": -0.54, "lengths_Å": {"C171–H177": 1.71, "H177–W81": 1.9, "C171–W81": 3.04}, "height_of_its_Hf_above_the_undisturbed_layer's_highest_heavy_atom_Å": -2.0, "bonded_neighbours_Å": {"W81": "H177 1.90, 10 W at 2.71 to 3.18", "C171": "H175 1.09, H176 1.09, N170 1.33", "H177": "W81 1.90, W80 2.00"}, "bader_charges_e": {"W81": 0.11, "C171": 0.54, "H177": -0.35}, "work_function_eV": 3.25, "dipole_e_Å": 1.47}, {"state": "the products on the surface", "energy_eV": -1.25, "lengths_Å": {"C171–H177": 2.71, "H177–W81": 1.92, "C171–W81": 2.26}, "height_of_its_Hf_above_the_undisturbed_layer's_highest_heavy_atom_Å": -2.4, "bonded_neighbours_Å": {"W81": "H177 1.92, C171 2.26, 10 W at 2.67 to 3.23", "C171": "H175 1.09, H176 1.18, N170 1.44, W81 2.26, W82 2.58", "H177": "W81 1.92, W80 1.98, W76 2.07"}, "bader_charges_e": {"W81": 0.42, "C171": 0.02, "H177": -0.47}, "work_function_eV": 3.66, "dipole_e_Å": 1.14}], "positions_Å": {"the reaction's top": "W80 0.03 0.04 12.69; W81 -0.19 2.76 12.67; Hf141 1.00 0.52 17.86; C142 3.39 -0.58 19.00; N143 3.00 0.21 17.85; C144 4.11 0.92 17.25; H145 2.51 -1.02 19.49; H146 4.04 -1.42 18.72; H147 3.92 0.02 19.76; H148 4.52 1.69 17.93; H149 3.81 1.41 16.33; H150 4.94 0.24 17.00; C151 -1.51 -0.94 17.83; N152 -0.08 -1.17 17.78; C153 0.26 -2.58 17.80; H154 -1.74 0.13 17.85; H155 -2.01 -1.36 16.95; H156 -1.97 -1.39 18.72; H157 -0.22 -3.11 16.96; H158 -0.07 -3.07 18.72; H159 1.34 -2.72 17.70; C160 1.58 2.40 20.16; N161 0.63 1.42 19.64; C162 -0.46 1.22 20.56; H163 2.44 2.51 19.51; H164 1.95 2.10 21.15; H165 1.11 3.39 20.27; H166 -1.19 0.51 20.16; H167 -0.11 0.83 21.53; H168 -1.00 2.16 20.77; C169 1.29 3.05 16.50; N170 0.36 1.93 16.42; C171 -0.67 2.07 15.59; H172 2.02 2.88 17.29; H173 1.84 3.17 15.55; H174 0.76 3.98 16.73; H175 -1.48 1.35 15.66; H176 -0.94 3.07 15.25; H177 -0.50 1.45 14.02"}, "notes_on_the_results": {"doubts": ["Its saddle wasn't followed down to the reactants and the products.", "The search moved inhibitors by up to 1.8 Å across the face, and the energies include that. No barrier to those moves was calculated, so the layer may block more than this shows."]}}, {"sort": "scission of its Hf–NMe₂ bond", "equation": "Hf(NMe₂)₄ → Hf(NMe₂)₃* + NMe₂*", "outcome": "DFT converged a saddle.", "doubts": ["Some of these results are doubtful; see the notes after them."], "values": [{"quantity": "energy of the saddle, from the layer and the gas apart", "eV": {"r²SCAN+rVV10": -0.42, "optB88-vdW": -0.25, "rev-vdW-DF2": 0.01}, "agreement": "The slab's 3 methods with dispersion lie on both sides of zero, and span 0.43 eV, or 102% of r²SCAN+rVV10's value."}, {"quantity": "barrier, from the bound precursor to the saddle", "eV": {"r²SCAN+rVV10": 0.71, "optB88-vdW": 1.13, "rev-vdW-DF2": 0.97}, "agreement": "The slab's 3 methods with dispersion span 0.42 eV, or 59% of r²SCAN+rVV10's value."}, {"quantity": "that top less the same reaction's on the clean face, each from its own reactants apart, in its own cell and at its own best site, which needn't be the same one", "eV": {"r²SCAN+rVV10": 3.16, "optB88-vdW": 2.71, "rev-vdW-DF2": 3.02}, "agreement": "The slab's 3 methods with dispersion agree on the sign, and span 0.45 eV, or 14% of r²SCAN+rVV10's value."}, {"quantity": "reaction energy with all the products on the surface, from the layer and the gas apart", "eV": {"r²SCAN+rVV10": -0.81, "optB88-vdW": -0.61, "rev-vdW-DF2": -0.36}, "agreement": "The slab's 3 methods with dispersion agree on the sign, and span 0.45 eV, or 56% of r²SCAN+rVV10's value."}], "states": [{"state": "the reaction's top", "energy_eV": -0.42, "lengths_Å": {"Hf141–N143": 3.12, "N143–W84": 2.09}, "height_of_its_Hf_above_the_undisturbed_layer's_highest_heavy_atom_Å": -3.8, "bonded_neighbours_Å": {"W84": "N143 2.09, 10 W at 2.66 to 3.26", "Hf141": "N152 2.03, N161 2.03, N170 2.06, H139 2.23, W80 3.34", "N143": "C144 1.45, C142 1.47, W84 2.09"}, "bader_charges_e": {"W84": 0.32, "Hf141": 2.24, "N143": -1.23}, "work_function_eV": 3.59, "dipole_e_Å": 1.19}, {"state": "the products on the surface", "energy_eV": -0.81, "lengths_Å": {"Hf141–N143": 3.91, "N143–W84": 2.21}, "height_of_its_Hf_above_the_undisturbed_layer's_highest_heavy_atom_Å": -3.8, "bonded_neighbours_Å": {"W84": "N143 2.21, 10 W at 2.64 to 3.26", "Hf141": "N152 2.03, N161 2.03, N170 2.05, H139 2.20, W80 3.31", "N143": "C144 1.47, C142 1.47, W68 2.20, W84 2.21"}, "bader_charges_e": {"W84": 0.23, "Hf141": 2.21, "N143": -1.21}, "work_function_eV": 3.55, "dipole_e_Å": 1.23}], "notes_on_the_results": {"doubts": ["Its saddle wasn't followed down to the reactants and the products.", "The search moved inhibitors by up to 1.9 Å across the face, and the energies include that. No barrier to those moves was calculated, so the layer may block more than this shows."]}}, {"sort": "an attack at the N that anchors the inhibitor, with a ligand going to the face's W", "equation": "[C₆H₁₃F₃NSi]* + Hf(NMe₂)₄ → NMe₂* + [C₆H₁₃F₃NSi]Hf(NMe₂)₃*, where the product has changes beyond this equation (1 C–H bond parted)", "outcome": "DFT converged a saddle. On the way in between the inhibitors, the potential found no hump that lay above both its own top of the reaction and a level 1.1 eV under the gas.", "doubts": ["Some of these results are doubtful; see the notes after them."], "values": [{"quantity": "energy of the saddle, from the layer and the gas apart", "eV": {"r²SCAN+rVV10": 1.46, "optB88-vdW": 1.32, "rev-vdW-DF2": 1.65}, "agreement": "The slab's 3 methods with dispersion agree on the sign, and span 0.33 eV, or 23% of r²SCAN+rVV10's value."}, {"quantity": "barrier, from the bound precursor to the saddle", "eV": {"r²SCAN+rVV10": 2.59, "optB88-vdW": 2.7, "rev-vdW-DF2": 2.61}, "agreement": "The slab's 3 methods with dispersion span 0.11 eV, or 4% of r²SCAN+rVV10's value."}, {"quantity": "reaction energy with all the products on the surface, from the layer and the gas apart", "eV": {"r²SCAN+rVV10": -0.6, "optB88-vdW": -0.56, "rev-vdW-DF2": -0.28}, "agreement": "The slab's 3 methods with dispersion agree on the sign, and span 0.32 eV, or 53% of r²SCAN+rVV10's value."}], "states": [{"state": "the reaction's top", "energy_eV": 1.46, "lengths_Å": {"Hf141–N101": 2.37, "Hf141–N143": 2.74, "N143–W76": 2.32}, "height_of_its_Hf_above_the_undisturbed_layer's_highest_heavy_atom_Å": -2.3, "bonded_neighbours_Å": {"W76": "N143 2.32, 10 W at 2.73 to 3.24", "N101": "C100 1.47, C102 1.49, Si85 1.92, Hf141 2.37", "Hf141": "N152 2.05, N161 2.06, N170 2.06, N101 2.37, N143 2.74, H147 2.18, C142 2.80, C100 2.81", "N143": "C142 1.45, C144 1.46, W76 2.32, Hf141 2.74"}, "bader_charges_e": {"W76": 0.3, "N101": -1.42, "Hf141": 2.41, "N143": -1.18}, "work_function_eV": 3.58, "dipole_e_Å": 1.2}, {"state": "the products on the surface", "energy_eV": -0.6, "lengths_Å": {"Hf141–N101": 2.25, "Hf141–N143": 5.63, "N143–W76": 1.93}, "height_of_its_Hf_above_the_undisturbed_layer's_highest_heavy_atom_Å": -1.4, "bonded_neighbours_Å": {"W76": "N143 1.93, C142 2.45, 10 W at 2.69 to 3.27", "N101": "C102 1.47, C100 1.48, Si85 2.00, Hf141 2.25", "Hf141": "N170 2.01, N152 2.01, N161 2.02, N101 2.25", "N143": "C144 1.43, C142 1.44, W76 1.93"}, "bader_charges_e": {"W76": 0.53, "N101": -1.39, "Hf141": 2.38, "N143": -1.22}, "work_function_eV": 2.95, "dipole_e_Å": 1.71}], "notes_on_the_results": {"doubts": ["Its saddle wasn't followed down to the reactants and the products.", "The search met a form of the layer that lies 0.26 eV below the one that it was given, and its energies count from that.", "Bonds that the equation doesn't show have changed in the products on the surface (C142–H147 parted), and its energy includes that."]}}], "rates": {"celsius": [150, 250, 350], "gas_pressure_Pa": 10, "log10_collisions_with_a_site_per_second": [4.1, 4.1, 4.0], "the_whole_molecule": {"vibrations": "estimated", "entropy_of_adsorption_J_per_mol_K_at_250_C_and_1_bar": -215, "desorption": {"log10_prefactor_per_second_at_250_C": 19.1, "arrhenius_activation_energy_eV_at_250_C": {"r²SCAN+rVV10": 1.01, "rev-vdW-DF2": 0.85, "optB88-vdW": 1.27}, "log10_rate_constant_per_second": {"r²SCAN+rVV10": [7.0, 9.3, 10.9], "rev-vdW-DF2": [9.0, 10.9, 12.2], "optB88-vdW": [3.9, 6.9, 8.8], "spread": [5.1, 4.0, 3.4]}}, "log10_share_of_sites_taken_if_it_did_not_react": {"r²SCAN+rVV10": [-2.9, -5.3, -6.8], "rev-vdW-DF2": [-4.9, -6.9, -8.2], "optB88-vdW": [-0.2, -2.8, -4.8], "spread": [4.7, 4.1, 3.4]}}, "reactions": [{"equation": "Hf(NMe₂)₄ → C₈H₂₃HfN₄* + H*, by C–H scission", "note": "By r²SCAN+rVV10 at 150 °C its H could return within a second, so its rate holds only if that H is carried off.", "vibrations": "estimated", "over_its_transition_state_from_the_bound_molecule": {"log10_prefactor_per_second_at_250_C": 11.5, "arrhenius_activation_energy_eV_at_250_C": {"r²SCAN+rVV10": 0.4, "rev-vdW-DF2": 0.43, "optB88-vdW": 0.5}, "log10_rate_constant_per_second": {"r²SCAN+rVV10": [6.8, 7.7, 8.3], "rev-vdW-DF2": [6.3, 7.3, 8.0], "optB88-vdW": [5.6, 6.7, 7.5], "spread": [1.2, 1.0, 0.8]}}, "log10_reverse_rate_constant_per_second": {"r²SCAN+rVV10": [5.2, 6.9, 8.1], "rev-vdW-DF2": [7.9, 9.1, 9.9], "optB88-vdW": [10.7, 11.3, 11.8], "spread": [5.5, 4.4, 3.7]}, "log10_chance_that_a_colliding_molecule_reacts_before_it_leaves": {"r²SCAN+rVV10": [-0.4, -1.7, -2.6], "rev-vdW-DF2": [-2.6, -3.6, -4.2], "optB88-vdW": [0.0, -0.4, -1.4], "spread": [2.6, 3.2, 2.8]}, "log10_rate_per_site_per_second_if_it_were_the_only_reaction": {"r²SCAN+rVV10": [3.7, 2.4, 1.5], "rev-vdW-DF2": [1.5, 0.5, -0.2], "optB88-vdW": [4.1, 3.7, 2.7], "spread": [2.6, 3.2, 2.9]}}, {"equation": "Hf(NMe₂)₄ → Hf(NMe₂)₃* + NMe₂*", "note": "By r²SCAN+rVV10 at 150 °C its product mostly falls back, so its rate rests on the assumed further step, and would be higher if that is quicker.", "vibrations": "estimated", "over_its_transition_state_from_the_bound_molecule": {"log10_prefactor_per_second_at_250_C": 8.0, "log10_rate_constant_per_second": {"r²SCAN+rVV10": [0.8, 2.2, 3.1], "rev-vdW-DF2": [-2.4, -0.4, 1.0], "optB88-vdW": [-4.3, -1.9, -0.3], "spread": [5.1, 4.1, 3.4]}}, "log10_rate_per_site_per_second_if_it_were_the_only_reaction": {"r²SCAN+rVV10": [-9.7, -11.7, -13.1], "rev-vdW-DF2": [-15.1, -16.1, -16.7], "optB88-vdW": [-12.5, -13.6, -14.7], "spread": [5.4, 4.4, 3.6]}}, {"equation": "[C₆H₁₃F₃NSi]* + Hf(NMe₂)₄ → NMe₂* + [C₆H₁₃F₃NSi]Hf(NMe₂)₃*, where the inhibitor's group is in square brackets, and the product has changes beyond this equation (1 C–H bond parted)", "vibrations": "estimated", "over_its_transition_state_from_the_bound_molecule": {"log10_prefactor_per_second_at_250_C": 8.2, "log10_rate_constant_per_second": {"r²SCAN+rVV10": [-21.6, -15.9, -12.0], "rev-vdW-DF2": [-21.8, -16.1, -12.2], "optB88-vdW": [-23.0, -17.0, -13.0], "spread": [1.4, 1.1, 1.0]}}, "log10_rate_per_site_per_second_if_it_were_the_only_reaction": {"r²SCAN+rVV10": [-24.5, -21.2, -18.9], "rev-vdW-DF2": [-26.7, -23.0, -20.4], "optB88-vdW": [-23.2, -19.8, -17.7], "spread": [3.5, 3.2, 2.7]}}]}}, "on_the_layer_with_one_molecule_missing": {"the_layer_alone": {"room_above_the_roomiest_site_Å": 3.9, "work_function_eV": 4.04, "dipole_e_Å": 0.82}, "binding": {"value": {"quantity": "adsorption energy of the whole precursor, which is negative where it binds", "eV": {"r²SCAN+rVV10": -2.94, "optB88-vdW": -2.51, "rev-vdW-DF2": -2.42}, "agreement": "The slab's 3 methods with dispersion agree on the sign, and span 0.52 eV, or 18% of r²SCAN+rVV10's value."}, "held_by": "bonding of its Hf to the face's W and bonding of its N to the face's W", "shortest_distances_Å": {"its N to the face's W": 2.28, "its Hf to the face's W": 2.94}, "height_of_its_Hf_above_the_undisturbed_layer's_highest_heavy_atom_Å": -2.3, "bader_charge_of_the_bound_molecule_e": -0.36}, "reactions": [{"sort": "scission of one of its C–H bonds", "equation": "Hf(NMe₂)₄ → C₈H₂₃HfN₄* + H*, by C–H scission", "outcome": "DFT converged a saddle, which in the learned potential leads from the whole precursor to the products. On the way in between the inhibitors, the potential found no hump that lay above both its own top of the reaction and a level 1.1 eV under the gas.", "values": [{"quantity": "energy of the saddle, from the layer and the gas apart", "eV": {"r²SCAN+rVV10": -2.55, "optB88-vdW": -2.07, "rev-vdW-DF2": -2.04}, "agreement": "The slab's 3 methods with dispersion agree on the sign, and span 0.51 eV, or 20% of r²SCAN+rVV10's value."}, {"quantity": "barrier, from the bound precursor to the saddle", "eV": {"r²SCAN+rVV10": 0.39, "optB88-vdW": 0.44, "rev-vdW-DF2": 0.38}, "agreement": "The slab's 3 methods with dispersion span 0.06 eV, or 15% of r²SCAN+rVV10's value."}, {"quantity": "that top less the same reaction's on the clean face, each from its own reactants apart, in its own cell and at its own best site, which needn't be the same one", "eV": {"r²SCAN+rVV10": 1.07, "optB88-vdW": 0.85, "rev-vdW-DF2": 1.0}, "agreement": "The slab's 3 methods with dispersion agree on the sign, and span 0.22 eV, or 21% of r²SCAN+rVV10's value."}, {"quantity": "reaction energy with all the products on the surface, from the layer and the gas apart", "eV": {"r²SCAN+rVV10": -3.84, "optB88-vdW": -3.24, "rev-vdW-DF2": -3.23}, "agreement": "The slab's 3 methods with dispersion agree on the sign, and span 0.61 eV, or 16% of r²SCAN+rVV10's value."}], "states": [{"state": "the reaction's top", "energy_eV": -2.55, "lengths_Å": {"C143–H149": 1.48, "H149–W68": 1.8, "C143–W68": 2.4}, "height_of_its_Hf_above_the_undisturbed_layer's_highest_heavy_atom_Å": -2.3, "bonded_neighbours_Å": {"W68": "H149 1.80, C143 2.40, 10 W at 2.71 to 3.25", "C143": "H147 1.09, H148 1.10, N142 1.44, W68 2.40", "H149": "W68 1.80"}, "bader_charges_e": {"W68": 0.21, "C143": 0.17, "H149": -0.15}, "work_function_eV": 3.23, "dipole_e_Å": 1.49}, {"state": "the products on the surface", "energy_eV": -3.84, "lengths_Å": {"C143–H149": 2.85, "H149–W68": 1.92, "C143–W68": 2.23}, "height_of_its_Hf_above_the_undisturbed_layer's_highest_heavy_atom_Å": -2.4, "bonded_neighbours_Å": {"W68": "H149 1.92, C143 2.23, 10 W at 2.65 to 3.26", "C143": "H148 1.10, H147 1.14, N142 1.47, W68 2.23, W69 2.51", "H149": "W68 1.92, W84 1.99, W67 2.08"}, "bader_charges_e": {"W68": 0.4, "C143": -0.06, "H149": -0.48}, "work_function_eV": 3.27, "dipole_e_Å": 1.46}], "positions_Å": {"the reaction's top": "W68 4.99 2.19 12.65; W73 7.51 3.27 12.71; W74 7.30 6.02 12.81; W77 10.06 4.32 12.82; Hf113 8.09 4.42 15.29; C114 10.89 5.23 15.75; N115 10.20 4.12 15.11; C116 10.79 2.91 15.69; H117 11.90 5.32 15.32; H118 10.97 5.09 16.83; H119 10.38 6.18 15.52; H120 10.43 2.76 16.73; H121 10.56 2.01 15.11; H122 11.88 3.00 15.72; C123 5.84 6.30 15.65; N124 7.19 6.36 15.07; C125 7.82 7.56 15.63; H126 5.31 5.39 15.35; H127 5.24 7.16 15.31; H128 5.89 6.31 16.75; H129 8.86 7.64 15.31; H130 7.30 8.47 15.27; H131 7.76 7.56 16.73; C132 8.43 5.15 18.20; N133 7.73 4.22 17.33; C134 6.79 3.44 18.12; H135 9.08 5.81 17.63; H136 7.72 5.79 18.76; H137 9.05 4.63 18.94; H138 6.10 4.10 18.67; H139 7.30 2.81 18.86; H140 6.18 2.80 17.48; C141 7.68 1.46 15.45; N142 6.98 2.62 14.91; C143 5.56 2.41 14.97; H144 8.75 1.63 15.52; H145 7.55 0.55 14.81; H146 7.29 1.19 16.43; H147 4.99 3.33 15.04; H148 5.27 1.78 15.83; H149 5.27 1.22 14.14"}}], "not_searched": ["No further reaction was searched, since in the learned potential the precursor reacts freely with the face itself."], "rates": {"celsius": [150, 250, 350], "gas_pressure_Pa": 10, "log10_collisions_with_a_site_per_second": [4.1, 4.1, 4.0], "the_whole_molecule": {"vibrations": "estimated", "entropy_of_adsorption_J_per_mol_K_at_250_C_and_1_bar": -316, "desorption": {"log10_prefactor_per_second_at_250_C": 24.4, "arrhenius_activation_energy_eV_at_250_C": {"r²SCAN+rVV10": 2.87, "rev-vdW-DF2": 2.35, "optB88-vdW": 2.44}, "log10_rate_constant_per_second": {"r²SCAN+rVV10": [-9.8, -3.3, 1.1], "rev-vdW-DF2": [-3.6, 1.7, 5.4], "optB88-vdW": [-4.7, 0.9, 4.6], "spread": [6.2, 5.0, 4.3]}}, "log10_share_of_sites_taken_if_it_did_not_react": {"r²SCAN+rVV10": [0.0, 0.0, 0.0], "rev-vdW-DF2": [0.0, 0.0, -1.3], "optB88-vdW": [0.0, 0.0, -0.7], "spread": [0.0, 0.0, 1.3]}}, "reactions": [{"equation": "Hf(NMe₂)₄ → C₈H₂₃HfN₄* + H*, by C–H scission", "vibrations": "estimated", "over_its_transition_state_from_the_bound_molecule": {"log10_prefactor_per_second_at_250_C": 13.3, "arrhenius_activation_energy_eV_at_250_C": {"r²SCAN+rVV10": 0.35, "rev-vdW-DF2": 0.33, "optB88-vdW": 0.4}, "log10_rate_constant_per_second": {"r²SCAN+rVV10": [9.2, 10.0, 10.5], "rev-vdW-DF2": [9.4, 10.1, 10.6], "optB88-vdW": [8.6, 9.5, 10.1], "spread": [0.8, 0.6, 0.5]}}, "log10_reverse_rate_constant_per_second": {"r²SCAN+rVV10": [-2.8, 0.2, 2.3], "rev-vdW-DF2": [-1.5, 1.2, 3.1], "optB88-vdW": [-1.3, 1.4, 3.3], "spread": [1.5, 1.2, 1.0]}, "log10_chance_that_a_colliding_molecule_reacts_before_it_leaves": {"r²SCAN+rVV10": [0.0, 0.0, 0.0], "rev-vdW-DF2": [0.0, 0.0, 0.0], "optB88-vdW": [0.0, 0.0, 0.0], "spread": [0.0, 0.0, 0.0]}, "log10_rate_per_site_per_second": {"r²SCAN+rVV10": [4.1, 4.1, 4.0], "rev-vdW-DF2": [4.1, 4.1, 4.0], "optB88-vdW": [4.1, 4.1, 4.0], "spread": [0.0, 0.0, 0.0]}}]}}, "run_times": ["annealing of the layer with the learned potential PET-MAD and D3(BJ), 2 runs (112 to 140 atoms): 322 to 438 s each on 16 vCPUs (AMD EPYC).", "search for the precursor's poses on the layer with the learned potential PET-MAD and D3(BJ), 2 runs (149 to 177 atoms): 936 to 1,176 s each on 16 vCPUs (AMD EPYC).", "search for the precursor's reaction in the layer with the learned potential PET-MAD and D3(BJ), 4 runs (149 to 177 atoms): 3,250 to 6,195 s each on 16 vCPUs (AMD EPYC, Intel Xeon).", "r²SCAN+rVV10 relaxation of a molecule in the DFT code, with the learned potential PET-MAD choosing the steps (37 atoms): 141 s on 16 vCPUs (AMD EPYC).", "r²SCAN+rVV10 single point of a molecule in the DFT code, with a search for lower electronic states (37 atoms): 52 s on 16 vCPUs (AMD EPYC).", "r²SCAN+rVV10 relaxation, with the learned potential PET-MAD choosing the steps, 16 runs (112 to 177 atoms): 96 to 1,312 s each on 16 vCPUs (AMD EPYC, Intel Xeon).", "anneals by molecular dynamics, and relaxations with a learned potential, and not DFT, 8 runs (149 to 177 atoms): 66 to 162 s each on one shared H100.", "r²SCAN+rVV10 single point, with a search for lower electronic states, 13 runs (112 to 177 atoms): 1,364 to 4,756 s each on 16 vCPUs (AMD EPYC, Intel Xeon).", "r²SCAN+rVV10 search for a saddle in the DFT code, with the learned potential PET-MAD choosing the steps, 7 runs (149 to 177 atoms): 546 to 3,117 s each on 16 vCPUs (AMD EPYC, Intel Xeon).", "rev-vdW-DF2 single point, with a search for lower electronic states, 13 runs (112 to 177 atoms): 652 to 2,420 s each on 16 vCPUs (AMD EPYC, Intel Xeon).", "optB88-vdW single point, with a search for lower electronic states, 13 runs (112 to 177 atoms): 739 to 2,351 s each on 16 vCPUs (AMD EPYC, Intel Xeon).", "rev-vdW-DF2 single point of a molecule in the DFT code, with a search for lower electronic states (37 atoms): 38 s on 16 vCPUs (AMD EPYC).", "optB88-vdW single point of a molecule in the DFT code, with a search for lower electronic states (37 atoms): 36 s on 16 vCPUs (AMD EPYC)."]}